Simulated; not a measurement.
{"formula": "YInS3", "space_group": "R-3", "property": "Bader charges", "method": {"name": "r²SCAN, with Bader's analysis of the density", "program": "our DFT code", "known_error": "In our tests on over 100 crystals, our DFT code's and VASP's mean charges of an element differed by 0.01 e in the median, and by about 0.3 e at most, in perchlorates, where our DFT code's match a calculation with all the electrons."}, "notes": ["A Bader charge is not an oxidation state: in a salt it's usually smaller, and in an alloy it also counts how the atoms share the space.", "Our own script averages the atoms' charges, and gives any maximum of the density on a bond between two like atoms of a non-metal or metalloid to those atoms.", "The remaining notes are on the crystal's structure and ground state.", "The gap in r²SCAN is typically 20 to 30% too narrow, by our tests."], "values": {"mean_charges_e": {"Y": 2.05, "In": 1.48, "S": -1.18}, "mean_basin_volumes_Å3": {"Y": 14.7, "In": 15.6, "S": 29.6}}, "structure": {"cell": {"a": 6.754, "c": 18.074}, "sites": [["Y", "6c", 0, 0, 0.1485], ["In", "6c", 0, 0, 0.35], ["S", "18f", 0.0102, 0.3089, 0.2522]], "relaxed_in": "r²SCAN", "starting_structure": "a calculated one from the Alexandria database"}, "ground_state": {"method": "r²SCAN", "program": "our DFT code", "energy_above_hull_meV_per_atom": 47, "magnetic_order": "none"}, "run_times": {"this_property": ["Our DFT code, r²SCAN single point with Bader charges (10 atoms, 196 k-points): 18 s on 4 vCPUs (AMD EPYC)."]}}